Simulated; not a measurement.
{"formula": "AgBi2NpO8", "space_group": "P-1", "property": "Mössbauer parameters", "of": {"nucleus": "237Np"}, "method": {"name": "r²SCAN", "program": "dft", "known_error": "In our tests its isomer shifts missed 6 measured ones by 6 mm/s on average, of a range of 92."}, "notes": ["The parameters are for atoms at rest. They are calculated with harder PAW data than usual. Velocities are for the γ ray of 59.54 keV. The coupling is eQVzz, for the ground level's tabulated quadrupole moment Q of +3886 mb (Stone, IAEA, INDC(NDS)-0833, 2021).", "The isomer shift is against NpAl₂, from the density at the nucleus by a straight line that is fitted to the measured shifts of 6 sites. So few sites, of which only one is in a metal, make the known error itself unsure. The one of Np(VI) was missed by 16 mm/s when it was left out of the fit. We haven't compared this nucleus's calculated couplings with measured ones.", "Spin–orbit coupling is left out, which can move the gradients at and beside Bi and Np. In our tests it moved some heavy elements' by next to nothing, and Bi's in Bi₂Se₃ by over half.", "The remaining notes are on the crystal's structure and ground state.", "Where empty 5f levels set the gap, that in r²SCAN can be far narrower than a hybrid functional's, and we haven't tested it against measurement."], "values": {"sites": {"Np": {"isomer_shift_mm_per_s": -75, "quadrupole_coupling_mm_per_s": null}}}, "structure": {"cell": {"a": 4.768, "b": 5.085, "c": 7.414, "alpha": 86.71, "beta": 90.61, "gamma": 85.21}, "sites": [["Ag", "1a", 0, 0, 0], ["Bi", "2i", 0.427, 0.4758, 0.7664], ["Np", "1b", 0, 0, 0.5], ["O", "2i", 0.1069, 0.284, 0.3528], ["O", "2i", 0.1868, 0.1321, 0.775], ["O", "2i", 0.2834, 0.6821, 0.0199], ["O", "2i", 0.3378, 0.7888, 0.4475]], "relaxed_in": "r²SCAN", "starting_structure": "a calculated one from the Alexandria database"}, "ground_state": {"method": "r²SCAN", "program": "dft", "energy_above_hull_meV_per_atom": 85, "magnetic_order": "none"}, "notes_on_the_results": {"notes": ["At Np the calculation gives a quadrupole coupling eQVzz of +118.12 mm/s, from Vzz = +60.4 at 15° to its shortest bond (to O) and η = 0.92, with Vzz in 10²¹ V/m².", "No quadrupole coupling is given as a value, since the f shell may be partly filled, and this calculation can't be relied on for which of its orbitals are filled."]}, "run_times": {"this_property": ["r²SCAN single point with electric field gradients (12 atoms, 216 k-points, 800 eV cutoff): 54 s on 16 vCPUs (Intel Xeon)."]}}